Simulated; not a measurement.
{"formula": "SrNi2In", "space_group": "R3m", "property": "optical response and colour of a metal", "method": {"name": "r²SCAN", "program": "dft", "known_error": "In our tests on 21 metals, its reflectance near 633 nm missed the measured one by 4 percentage points in the median, but by 19 to 28 in copper, TiN and AuAl₂, and in an earlier test by 38 in VN."}, "notes": ["The spectrum is that of independent particles, without local fields or spin–orbit coupling. The free electrons' damping isn't calculated, but taken as 0.1 eV. The transitions between bands are smeared by 0.1 eV, and their lifetimes, which would smooth peaks and dips, are left out.", "A reflectance is a flat surface's at normal incidence, and the colour is that of its mirror reflection in daylight. They and ε are means over polarisations. The film is free-standing and has that mean ε, and the sunlight is AM1.5G. The sphere is far smaller than the wavelength, and a value for a range is a mean over photon energy. The dip is the lowest clear local minimum from 390 to 750 nm, and its place is only rough.", "These are the figures of the magnetic order that is given, and can change much with that order. The plasma energy and colour can be far off if the moments are false.", "The lowest plasmon is taken as the first energy at which ε₁ rises through zero with an ε₂ under 2, or under 5 if that zero is sharp. The strongest peak of energy loss can lie far higher. Over 8 eV ε₁ often grazes zero, so the plasmon can be many eV wide, and another zero could have counted. Its energy hasn't been tested against measurement."], "caution": "The crystal's structure or ground state is in some doubt; see the notes after the results.", "structure": {"cell": {"a": 4.106, "c": 17.9}, "sites": [["Sr", "3a", 0, 0, 0], ["Ni", "3a", 0, 0, 0.213], ["Ni", "3a", 0, 0, 0.5452], ["In", "3a", 0, 0, 0.8103]], "relaxed_in": "r²SCAN", "starting_structure": "a calculated one from the Alexandria database"}, "values": {"unscreened_plasma_energy_of_free_electrons_eV": 3.38, "least_unscreened_plasma_energy_over_polarisations_eV": 2.26, "polarisation_of_plasmon_and_onset": "across c", "lowest_plasmon_eV": 10.36, "interband_onset_eV": null, "reflectance_percent": {"450 nm": 49, "550 nm": 55, "633 nm": 61, "650 nm": 61}, "permittivity_at_633_nm": {"ε1": -7.8, "ε2": 15}, "dip_in_reflectance": {"wavelength_nm": 510, "reflectance_percent": 47}, "interband_ε2": {"0.5 eV": 20, "0.75 eV": 53, "1 eV": 47, "1.25 eV": 32, "1.5 eV": 22, "2 eV": 15, "3 eV": 10, "5 eV": 4.5}, "plasmonic_quality_−ε1/ε2_at_633_nm": 0.51, "colour_CIELAB": {"L*": 79, "a*": 6, "b*": 5, "C*": 7}, "sunlight_absorbed_by_an_opaque_piece_percent": 41, "daylight_through_a_10_nm_film_percent": 35, "width_of_hyperbolic_range_eV": 0.0, "absorption_of_a_small_sphere_in_water_um2_per_um3": {"400 to 700 nm": 20, "700 to 1350 nm": 5.0}, "mean_interband_ε2_from_800_to_2500_nm": 38}, "ground_state": {"method": "r²SCAN", "program": "dft", "energy_above_hull_meV_per_atom": 133, "magnetic_order": "ferromagnetic", "kind_of_order_is_decided_in_this_method": false}, "notes_on_the_results": {"notes": ["The free electrons' plasma energy is 3.38 eV (3.8 across c and 2.3 along c). The plasmon is given for light polarised across c, where the crystal conducts best. That polarisation's ε₁ first rises through zero at 0.49 eV, but with an ε₂ of 38 that is too damped to count as a plasmon. The lowest zero that is sharp, or has little loss, is the plasmon at 10.36 eV.", "Up to 8 eV, the mean ε₂ of the transitions between bands has local peaks of 53 at 0.8 eV and 5.6 at 5.2 eV. For light polarised across c, the ε₂ of the transitions between bands is already over 1 at 0.3 eV, the lowest energy that is looked at, so no onset is given. A clear window, in which it stays under 1 just above the plasmon, is looked for only where the plasmon lies under 5 eV.", "At 633 nm, by axis, ε is −12 + 16i across c and 1.1 + 14i along c. Depending on the polarisation, it reflects 68% across c and 47% along c, a contrast of 22 points by the unrounded values.", "Between 0.5 and 5 eV, a small sphere of it in water absorbs with its most prominent peak at 4.53 eV, where its cross-section for each volume is 135 μm² per μm³ and ε is −2.9 + 2.5i for the polarisation that absorbs most. The sphere's plasmon needs ε₁ near −3.5 and a small ε₂.", "From 2.17 eV to 5.17 eV, ε₁ is negative for one polarisation and positive for another, and that is the widest of several such stretches. But to count as hyperbolic it has to be larger in size than ε₂ in both, and no such range is 0.05 eV wide. Within that stretch it comes nearest at 4.88 eV, where ε is −1.8 + 2.3i across c and 4.0 + 6.6i along c.", "The remaining notes are on the crystal's structure and ground state.", "Another structure of this formula, one from OQMD in space group Pmma, lies 54 meV per atom below the crystal.", "The magnetic order is undecided, since the lowest states are too close to rank with confidence. DFT often gives a metal weak moments that the real one lacks, so this one's may not be real."]}, "run_times": {"this_property": ["r²SCAN single point with independent-particle optics (4 atoms, 2,704 k-points, 1,352-point k-mesh for the optics, 72 bands, k·p interpolation between the k-points, spin-polarised): 96 s on 16 vCPUs (Intel Xeon)."]}}